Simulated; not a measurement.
{"series": "Capture at the levels of Bi_Ge–S_Ge in germanium", "what_changes": "the charge", "about": "These values are gathered from the members' own records, and the series may have further members that aren't given here. A pair of members is compared in the methods that have both. The methods disagree on it if two put it in opposite orders, each by more than any stated margin, and it's otherwise too close to tell if one is within that margin. Signs are counted likewise. A percentage is null where the mean size is within the margin. Agreement between methods doesn't show that they're right.", "quantities": [{"quantity": "the level above the valence band, in eV", "methods_and_checks": ["DFT, in supercells of 120 to 224 sites, with the screened hybrid HSE06, r²SCAN with 1/ε∞ of exact exchange (DD-r²SCAN), the middle-range hybrid HISS and plain r²SCAN. Each has its own band edges and its own curves, along the line between the two charges' minima. A small v is a vacancy. HSE06's levels passed their lab check, missing 55 measured ones, mostly in Si, Ge and GaN, by 0.13 eV on average (10% of the gap), while HISS's and r²SCAN's failed it. HSE06's differences within a host missed by 0.14 eV, nearly their own mean size, its only three in oxides were about 0.4 eV too shallow, and no gate oxide or silicon nitride was checked."], "members": [{"member": "(+1/0)", "note": "0 is never the stable charge. Its own record has further notes. In Bi_Ge–S_Ge(+1), S has left its site. In Bi_Ge–S_Ge(0), S has left its site.", "HSE06": 0.71, "DD-r²SCAN": 0.61, "HISS": 0.91}, {"member": "(0/-1)", "note": "0 is never the stable charge. Its own record has further notes. In Bi_Ge–S_Ge(0), S has left its site. In Bi_Ge–S_Ge(-1), S has left its site.", "HSE06": 0.66, "DD-r²SCAN": 0.65, "HISS": 0.93}], "agreement": {"margin": 0.03, "all methods": {"on_each_member's_sign": {"agree": 2, "disagree": 0}, "on_each_pair's_order": {"agree": 0}}, "DD-r²SCAN against HSE06": {"on_each_member's_sign": {"agree": 2, "disagree": 0}, "on_each_pair's_order": {"agree": 0}, "mean_difference": -0.055, "mean_absolute_difference_as_percent_of_the_mean_size": 8.0, "mean_absolute_difference_in_changes_between_members_as_percent_of_their_mean_size": 180.0}, "HISS against HSE06": {"on_each_member's_sign": {"agree": 2, "disagree": 0}, "on_each_pair's_order": {"agree": 0, "disagree": 0}, "mean_difference": 0.235, "mean_absolute_difference_as_percent_of_the_mean_size": 34.3, "mean_absolute_difference_in_changes_between_members_as_percent_of_their_mean_size": 140.0}}}, {"quantity": "the mean of the two charges' relaxation energies, in eV", "methods_and_checks": ["DFT, in supercells of 120 to 224 sites, with the screened hybrid HSE06, r²SCAN with 1/ε∞ of exact exchange (DD-r²SCAN), the middle-range hybrid HISS and plain r²SCAN. Each has its own band edges and its own curves, along the line between the two charges' minima. A small v is a vacancy. These missed their lab check: 20 in HSE06, mostly in GaN, were too large by 0.17 eV on average (53% of their mean), as an offset and not a factor, though changes within a host were good to 28%."], "members": [{"member": "(+1/0)", "note": "0 is never the stable charge. Its own record has further notes. In Bi_Ge–S_Ge(+1), S has left its site. In Bi_Ge–S_Ge(0), S has left its site. HSE06's, DD-r²SCAN's and HISS's rest on an extended curve."}, {"member": "(0/-1)", "note": "0 is never the stable charge. Its own record has further notes. In Bi_Ge–S_Ge(0), S has left its site. In Bi_Ge–S_Ge(-1), S has left its site. HSE06's and DD-r²SCAN's rest on an extended curve. In HISS the relaxation energy of Bi_Ge–S_Ge(-1) is from a calculated point that the curves leave out, where the carrier has partly spread."}]}, {"quantity": "the classical barrier to capturing an electron, in eV, where the level is in the gap and the curves give one under 2.5", "methods_and_checks": ["DFT, in supercells of 120 to 224 sites, with the screened hybrid HSE06, r²SCAN with 1/ε∞ of exact exchange (DD-r²SCAN), the middle-range hybrid HISS and plain r²SCAN. Each has its own band edges and its own curves, along the line between the two charges' minima. A small v is a vacancy. These missed their lab check: half of 16 in HSE06 were 0.12 to 2.3 eV where the measured activation energy is under 0.09, so a high one doesn't show that the real capture is slow."], "members": [{"member": "(+1/0)", "note": "0 is never the stable charge. Its own record has further notes. In Bi_Ge–S_Ge(+1), S has left its site. In Bi_Ge–S_Ge(0), S has left its site. HSE06's, DD-r²SCAN's and HISS's rest on an extended curve.", "HSE06": 0.02, "DD-r²SCAN": 0.01, "HISS": 0.0}, {"member": "(0/-1)", "note": "0 is never the stable charge. Its own record has further notes. In Bi_Ge–S_Ge(0), S has left its site. In Bi_Ge–S_Ge(-1), S has left its site. HSE06's and DD-r²SCAN's rest on an extended curve.", "HSE06": 0.04, "DD-r²SCAN": 0.06, "HISS": 0.04}], "agreement": {"margin": 0.03, "all methods": {"on_each_member's_sign": {"disagree": 0}, "on_each_pair's_order": {"agree": 0, "disagree": 0}}, "DD-r²SCAN against HSE06": {"on_each_member's_sign": {"disagree": 0}, "on_each_pair's_order": {"agree": 0, "disagree": 0}, "mean_difference": 0.005, "mean_absolute_difference_as_percent_of_the_mean_size": null, "mean_absolute_difference_in_changes_between_members_as_percent_of_their_mean_size": null}, "HISS against HSE06": {"on_each_member's_sign": {"disagree": 0}, "on_each_pair's_order": {"agree": 0, "disagree": 0}, "mean_difference": -0.01, "mean_absolute_difference_as_percent_of_the_mean_size": null, "mean_absolute_difference_in_changes_between_members_as_percent_of_their_mean_size": null}}}]}